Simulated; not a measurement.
{"formula": "TaV2W2", "space_group": "R-3m", "property": "Bader charges", "method": {"name": "r²SCAN, with Bader's analysis of the density", "program": "our DFT code", "known_error": "In our tests on over 100 crystals, our DFT code's and VASP's mean charges of an element differed by 0.01 e in the median, and by about 0.3 e at most, in perchlorates, where our DFT code's match a calculation with all the electrons."}, "notes": ["A Bader charge is not an oxidation state: in a salt it's usually smaller, and in an alloy it also counts how the atoms share the space.", "Our own script averages the atoms' charges, and gives any maximum of the density on a bond between two like atoms of a non-metal or metalloid to those atoms.", "Electrons between the atoms, as in an electride, count as an atom's unless the density has a maximum there.", "The values leave out spin–orbit coupling."], "structure": {"cell": {"a": 4.398, "c": 13.694}, "sites": [["Ta", "3a", 0, 0, 0], ["V", "6c", 0, 0, 0.204], ["W", "6c", 0, 0, 0.4038]], "relaxed_in": "r²SCAN", "starting_structure": "a calculated one from the Alexandria database"}, "values": {"mean_charges_e": {"Ta": 0.39, "V": 0.7, "W": -0.89}, "mean_basin_volumes_Å3": {"Ta": 15.6, "V": 11.1, "W": 19.4}}, "ground_state": {"method": "r²SCAN", "program": "our DFT code", "energy_above_hull_meV_per_atom": 95, "magnetic_order": "none"}, "run_times": {"this_property": ["Our DFT code, r²SCAN single point with Bader charges (5 atoms, 11×11×11 k-mesh): 30 s on 4 vCPUs (Intel Xeon)."]}}